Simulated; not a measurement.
{"formula": "ZrOTe", "space_group": "P4/nmm", "property": "point defect", "of": {"defect": "O vacancy"}, "method": {"name": "HSE06 supercell at one k-point, with the atoms held where r²SCAN+rVV10 left them after a search in PBEsol, and corrected for its size", "program": "VASP 6.6.1, with our DFT code for the band gap and the permittivities, and pydefect 0.10.1 for the correction", "known_error": "Seven anion vacancies' levels were 0.5 eV from measured ones on average."}, "notes": ["Charges from +2 to 0 were calculated, in a supercell of 48 atoms whose images lie 10.3 Å apart. There, at one mean-value k-point, away from Γ, VASP relaxed five defect structures with PBEsol, and then, with r²SCAN+rVV10, the best at each charge that the defect held. A relaxation stops, often at its first step in the second functional, once it is predicted to gain under 4 meV more in the first or 8 meV in the second, and that gain is counted. One that runs out of steps may have up to 50 meV left. The size correction (after Kumagai and Oba) uses a static permittivity of 11 to 24 by axis.", "The remaining notes are on the crystal's structure and ground state.", "With spin–orbit coupling a gap in r²SCAN+rVV10 is usually too narrow, so it needn't be nearer the real one than the gap without."], "caution": "Some of these results are doubtful; see the notes after them.", "values": {"host_band_gap_eV": 1.29, "stable_charges": [0], "further_charges_may_be_stable": true, "transition_levels": []}, "structure": {"origin_choice": 2, "cell": {"a": 3.646, "c": 8.987}, "sites": [["Zr", "2c", 0.25, 0.25, 0.1334], ["O", "2a", 0.75, 0.25, 0], ["Te", "2c", 0.25, 0.25, 0.6818]], "relaxed_in": "r²SCAN+rVV10", "starting_structure": "a calculated one from the Alexandria database"}, "ground_state": {"method": "r²SCAN+rVV10", "program": "our DFT code", "energy_above_hull_meV_per_atom": 21, "magnetic_order": "none"}, "notes_on_the_results": {"notes": ["VASP then ran HSE06 on one of the defect's structures and on the perfect cell, with the atoms held. Those are the states that were stable in r²SCAN or might become so, and the hybrid hasn't tested any other charge. The valence-band top is the perfect cell's highest level, moved by r²SCAN's step from its k-point to the true top, and the gap of 1.3 eV is HSE06's by our DFT code. These values leave out spin–orbit coupling, which narrows the ground state's gap by 0.23 eV.", "The defect is neutral at every Fermi level, with no level found in the gap. No positive state was found to be stable in the gap. No negative state was found to be stable in the gap.", "Counting from the valence-band top, the study from r²SCAN+rVV10's energies, in the same gap, has no level in the gap.", "At a charge of 0, its 4 nearest Zr (at first 2.18 Å away) move by under 0.05 Å on average, and its 4 nearest O (at first 2.58 Å away) move about 0.05 Å inwards.", "No run was made at a negative charge, since the search stops where PBEsol shows no level of the defect's own for more electrons, so such a state isn't ruled out.", "The remaining notes are on the crystal's structure and ground state.", "At its size, the gap in r²SCAN+rVV10 is typically 20 to 40% too narrow, by our tests, and can be under half the real one."]}, "run_times": {"this_property": ["Our DFT code, r²SCAN single point, 2 runs (6 atoms): 6 s (100 k-points) and 6 s (294 k-points) on 4 vCPUs (AMD EPYC).", "Our DFT code, r²SCAN single point with band energies, 2 runs (6 atoms, 196 k-points): 7 s (bands at 17 k-points) and 11 s (bands at 123 k-points) on 4 vCPUs (AMD EPYC).", "Our DFT code, HSE06 single point with band energies (6 atoms, 128 k-points, bands at 2 k-points): 37 s on 16 vCPUs (Intel Xeon).", "Our DFT code, r²SCAN single point with band energies (6 atoms, 144 k-points, bands at 4 k-points): 7 s on 4 vCPUs (Intel Xeon).", "Our DFT code, r²SCAN DFPT Γ-point phonons, permittivity and Born charges with their ground state (6 atoms, 196 k-points, 1,176-point k-mesh for the density and further k-points of its own for the field's response): 56 s on 16 vCPUs (Intel Xeon).", "pydefect, finite-size charge corrections, 3 runs: 2 to 3 s each on 4 vCPUs (AMD EPYC), summing to 7 s.", "Its runs, timed or not, include those on the perfect crystal, and the semilocal search for the defect's structures."]}}